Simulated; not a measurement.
{"formula": "C6H4FeN3O4S", "space_group": "P-1", "property": "magnetic ground state among collinear orders", "method": {"name": "r²SCAN+rVV10", "program": "dft", "known_error": "On insulators without a U in our tests, it told rightly whether a magnet has a net moment or is an antiferromagnet in 124 of 135, missed measured ordered moments by 0.4 μB on average, and gave an order to 9 of 22 that really have none. Its competing phases and elements may have used any of our builds. Put on one zero, their energies agreed within 0.13 meV per atom in nine of ten, but about one magnetic run in fifty ended in another state."}, "notes": ["The moments are spins alone, and a site's is that within a sphere whose radius is about 0.4 of its atom's shortest bond.", "A label such as O1 counts that element's sites, in the structure's order.", "Without a U, the gap in r²SCAN+rVV10 of a compound with moments on an open d shell can be several times too narrow."], "caution": "Some of these results are doubtful; see the notes after them.", "structure": {"cell": {"a": 6.471, "b": 8.079, "c": 9.381, "alpha": 74.91, "beta": 72.03, "gamma": 78.02}, "sites": [["Fe", "2i", 0.0795, 0.1519, 0.471], ["C", "2i", 0.2475, 0.2967, 0.8864], ["C", "2i", 0.2645, 0.1262, 0.8757], ["C", "2i", 0.3439, 0.8879, 0.2312], ["C", "2i", 0.3556, 0.719, 0.2168], ["C", "2i", 0.4397, 0.37, 0.84], ["C", "2i", 0.4664, 0.0334, 0.8176], ["O", "2i", 0.1733, 0.5227, 0.5782], ["O", "2i", 0.2484, 0.6381, 0.8753], ["O", "2i", 0.3988, 0.3991, 0.1648], ["O", "2i", 0.4962, 0.2102, 0.4596], ["N", "2i", 0.083, 0.6638, 0.5601], ["N", "2i", 0.331, 0.1667, 0.4694], ["N", "2i", 0.4284, 0.5485, 0.8508], ["H", "2i", 0.0915, 0.3703, 0.9313], ["H", "2i", 0.1186, 0.064, 0.9117], ["H", "2i", 0.2107, 0.6558, 0.2506], ["H", "2i", 0.4764, 0.8998, 0.8116], ["S", "2i", 0.0807, 0.0047, 0.299]], "relaxed_in": "r²SCAN+rVV10", "starting_structure": "a measured one from the Crystallography Open Database"}, "values": {"magnetic_order": "antiferromagnetic", "kind_of_order_is_decided_in_this_method": true, "net_moment_μB_per_formula_unit": 0.0, "site_moments_μB": {"Fe": [1.26, -1.26], "O1": [0.12, -0.12], "O4": [0.12, -0.12], "N1": [0.1, -0.1], "N2": [0.1, -0.1]}, "list_of_orders": [{"order": "spins opposed in all of the Fe–Fe pairs at 2.72 Å, all at 5.59 Å, all at 5.65 Å and none at 9.36 Å", "energy_meV_per_magnetic_atom": -340}, {"order": "the ground state's order (spins opposed in all of the Fe–Fe pairs at 2.72 Å, all at 5.59 Å, all at 5.65 Å and all at 9.36 Å)", "energy_meV_per_magnetic_atom": -340}, {"order": "spins opposed in all of the Fe–Fe pairs at 2.72 Å, none at 5.59 Å, all at 5.65 Å and none at 9.36 Å", "energy_meV_per_magnetic_atom": -338}, {"order": "spins opposed in all of the Fe–Fe pairs at 2.72 Å, none at 5.59 Å, none at 5.65 Å and none at 9.36 Å", "energy_meV_per_magnetic_atom": -336}, {"order": "parallel spins (1.5 μB on Fe)", "energy_meV_per_magnetic_atom": 0}]}, "ground_state": {"method": "r²SCAN+rVV10", "program": "dft", "energy_above_hull_meV_per_atom": 565}, "notes_on_the_results": {"notes": ["By their coarse meshes of k-points, the list's energies can be several meV off.", "Some of its opposed spins lie within one molecule or ion, so they may only be paired there, with no long-range order.", "Its volume ends 6% smaller than in the measured structure from which it began. The calculation leaves out thermal and zero-point expansion.", "Spins are opposed in all of the Fe–Fe pairs at 2.72 Å. The spins form alternating (110) layers, 2.4 to 2.8 Å apart.", "This is the lowest state found from 25 collinear starts. The list's distances and energies, per Fe, are from rougher runs with fewer k-points, on one structure close to the final one. With the two compared states relaxed and with the full k-points, this state lies 236 meV per Fe below parallel spins. The list leaves out further states, from −3.9 up."]}}